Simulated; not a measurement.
{"formula": "Ba2TaN3", "space_group": "Cmce", "property": "refractive index and optical absorption", "method": {"name": "r²SCAN by independent particles, moved to HSE06's gap, without excitons, local fields, phonons or spin–orbit coupling", "program": "dft", "known_error": "In our tests on 54 crystals with direct gaps over 1.2 eV, it missed the refractive index measured below the gap by 3% on average, while Abbe numbers were about a quarter too high, and absorption near the edge was often only half the measured."}, "notes": ["The onsets share the error of HSE06's gap. In our tests on 150 semiconductors to which it gave 1 to 4 eV, HSE06 missed the measured gap by 0.3 eV on average, and was up to about 1 eV too narrow in ionic ones.", "Coordinates of k are in the reciprocal axes of the conventional cell.", "The remaining notes are on the crystal's structure and ground state.", "One of its competing phases is an azide, and r²SCAN makes azides too stable beside N₂. So an azide can seem stable though the real one would release energy by giving off N₂.", "The gap in r²SCAN is typically 20 to 30% too narrow, by our tests."], "values": {"refractive_index_at_long_wavelengths": 2.37, "electronic_permittivity": 5.61, "refractive_index_at_589_nm": 2.51, "refractive_index_at_589_nm_by_polarisation": {"along a": 2.45, "along b": 2.54, "along c": 2.55}, "birefringence_at_long_wavelengths": 0.093, "birefringence_at_589_nm": 0.104, "abbe_number": 11, "onset_of_direct_absorption_at_1_per_μm_eV": 3.09, "onset_above_band_gap_eV": 0.21, "onset_of_direct_absorption_at_10_per_μm_eV": 3.39, "direct_absorption_at_589_nm_per_μm": 0, "efficiency_of_an_ideal_solar_cell_0.5_μm_thick_by_direct_absorption_percent": 4.0}, "structure": {"cell": {"a": 6.17, "b": 11.915, "c": 13.298}, "sites": [["Ba", "8f", 0, 0.0541, 0.1401], ["Ba", "8f", 0, 0.1346, 0.5777], ["Ta", "8f", 0, 0.2474, 0.3351], ["N", "8e", 0.25, 0.2846, 0.25], ["N", "8f", 0, 0.0909, 0.3701], ["N", "8f", 0, 0.1579, 0.9514]], "relaxed_in": "r²SCAN", "starting_structure": "a guess, made by putting other elements into another crystal's structure, and relaxing or resizing it with learned potentials"}, "ground_state": {"method": "r²SCAN", "program": "dft", "energy_above_hull_meV_per_atom": 0, "magnetic_order": "none"}, "notes_on_the_results": {"notes": ["Every transition is moved up by 0.61 eV, which makes the least direct gap 2.94 eV, as in HSE06. The band gap in HSE06 is 2.88 eV, and without phonons nothing is absorbed between the two.", "The transition across r²SCAN's least direct gap, at the zone-boundary point k = (0, 1, 0), is weak: its Kane energy 2|p|²/m is 0.52 eV, as a mean over polarisations (0.00 along a, 0.00 along b and 1.6 along c). The first transition at that point whose mean Kane energy is 1 eV or more lies 0.64 eV higher.", "Some polarisation reaches 1 per μm at 2.96 eV, and at 3.19 eV all of them do, a spread of 0.23 eV. By axis, it is first reached at 3.19 eV along a, 3.10 eV along b and 2.96 eV along c.", "Up to 10 eV, the mean ε₂, smoothed by 0.1 eV, has peaks of 5.9 at 5.8 eV and 6.7 at 7.4 eV.", "Sunlight (AM1.5G) offers 2.6 mA/cm² above the band gap of 2.88 eV, of which a film 500 nm thick on a mirror, with no reflection at its front, absorbs 1.7 by direct transitions. With only the radiative loss of a perfect absorber with that gap, a film's efficiency would be 4.0%."]}, "run_times": {"this_property": ["HSE06 single point with band energies (24 atoms, 24 k-points, bands at 3 k-points): 28 s on 32 vCPUs (AMD EPYC).", "r²SCAN single point with independent-particle optics (24 atoms, 48 k-points, 24-point k-mesh for the optics, 250 bands, k·p interpolation between the k-points): 2.5 min on 4 vCPUs (AMD EPYC).", "r²SCAN single point with independent-particle optics (24 atoms, 48 k-points, 1 k-point for the optics, 99 empty bands): 51 s on 4 vCPUs (AMD EPYC).", "Together these used 28 vCPU-minutes."]}}